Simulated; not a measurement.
{"formula": "Sr2CeTa2N6", "space_group": "I4/mmm", "property": "band gap under pressure", "method": {"name": "r²SCAN, from cells of slightly less and more volume with the shape and atoms relaxed, at 0 K", "program": "dft", "known_error": "In our tests of r²SCAN on nine mostly stiff crystals without moments, the gap's dE/d ln V was on average 1.0 eV from the measured one and its dE/dP 7 meV per GPa, though a soft crystal's error per GPa can be many times that."}, "notes": ["The slopes leave out spin–orbit coupling, which can change them.", "The remaining notes are on the crystal's structure and ground state.", "The gap in r²SCAN is typically 20 to 30% too narrow, by our tests."], "caution": "Some of these results are doubtful; see the notes after them.", "values": {"gap_slope_with_pressure_meV_per_GPa": null, "gap_slope_with_log_volume_eV": null, "least_direct_gap_slope_with_log_volume_eV": -2.53, "hydrostatic_bulk_modulus_GPa": 153}, "structure": {"cell": {"a": 3.981, "c": 20.696}, "sites": [["Sr", "4e", 0, 0, 0.1866], ["Ce", "2a", 0, 0, 0], ["Ta", "4e", 0, 0, 0.4022], ["N", "4e", 0, 0, 0.3115], ["N", "8g", 0, 0.5, 0.0718]], "relaxed_in": "r²SCAN", "starting_structure": "a calculated one, made by putting other elements into a structure from the Materials Project or the Crystallography Open Database and relaxing it with the learned potential PET-OMat"}, "ground_state": {"method": "r²SCAN", "program": "dft", "energy_above_hull_meV_per_atom": 0, "band_gap_eV": 1.15, "band_gap_with_spin_orbit_eV": 1.11, "magnetic_order": "none"}, "notes_on_the_results": {"notes": ["With 2% less and more volume (steps of 0.02 in ln V), and the shape and atoms relaxed, the pressure changes by +3.20 and −2.91 GPa, which is a bulk modulus of 153 GPa. Each 1% of volume changes a by 0.26% and c by 0.48%.", "The r²SCAN gap changes by +31 meV when squeezed and by −40 meV when stretched. Those make no single slope, as the bottom of the conduction bands moves to another k-point when squeezed. The squeezed side alone gives a dE/d ln V of −1.57 eV and the stretched side −2.02, and neither counts as a result.", "The least direct gap changes by +52 meV when squeezed and by −50 meV when stretched, so its dE/d ln V is −2.53 eV and its dE/dP is 16.6 meV per GPa."]}, "run_times": {"this_property": ["r²SCAN relaxation in a fixed cell, 5 runs (11 atoms, 256 k-points): from 5 s to 21 s (both of those: 5 steps) on 16 vCPUs, summing to 60 s.", "r²SCAN single point with band energies, 3 runs (11 atoms, 64 k-points): from 13 s (bands at 29 k-points) to 14 s (bands at 30 k-points) on 4 vCPUs (Intel Xeon), summing to 41 s.", "Together these used 19 vCPU-minutes."]}}